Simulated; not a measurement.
{"formula": "La2RuIr3Ga4", "space_group": "P-4m2", "property": "plasma frequency and Fermi velocity", "method": {"name": "r²SCAN", "program": "The DFT code and BoltzTraP2 26.3.1", "known_error": "In our tests on 28 metals, its plasma frequencies missed the measured ones by 13% in the median and were mostly too high, most of all in the magnets Fe and FeSn, at 1.7 and 2.6 times the measured."}, "notes": ["BoltzTraP2 interpolated the bands from 660 irreducible k-points. The sums over the Fermi surface are at 300 K, without spin–orbit coupling. The plasma frequency is Drude's, unscreened. All electrons are taken to have one mean free path λ, which isn't calculated. Correlations that make electrons heavier are left out."], "values": {"plasma_frequency_eV": 3.29, "rms_fermi_velocity_1e5_m_per_s": 3.88, "resistivity_times_mean_free_path_1e-16_ohm_m2": 18.6, "lowest_plasma_frequency_eV": 2.58, "highest_plasma_frequency_eV": 3.6, "resistivity_times_mean_free_path_along_best_axis_1e-16_ohm_m2": 15.6, "resistivity_times_mean_free_path_along_worst_axis_1e-16_ohm_m2": 30.0}, "structure": {"cell": {"a": 4.373, "c": 9.927}, "sites": [["La", "2g", 0, 0.5, 0.2321], ["Ru", "1a", 0, 0, 0], ["Ir", "1b", 0.5, 0.5, 0], ["Ir", "2g", 0, 0.5, 0.626], ["Ga", "1c", 0.5, 0.5, 0.5], ["Ga", "1d", 0, 0, 0.5], ["Ga", "2g", 0, 0.5, 0.879]], "relaxed_in": "r²SCAN", "starting_structure": "a calculated one from the Alexandria database"}, "ground_state": {"method": "r²SCAN", "program": "dft", "energy_above_hull_meV_per_atom": 8, "magnetic_order": "none"}, "notes_on_the_results": {"notes": ["The plasma frequency is 3.60 eV in the ab plane and 2.58 along c, with a root mean square of 3.29. On their own k-mesh, these sums have 0.52 states per eV and atom at the Fermi level.", "The resistivity times λ is 15.6 × 10⁻¹⁶ Ω m² in the ab plane and 30.0 along c, with a harmonic mean of 18.6."]}, "run_times": {"this_property": ["r²SCAN single point with band energies (10 atoms, 256 k-points, bands at 50 k-points): 24 s on 4 vCPUs (AMD EPYC).", "r²SCAN single point with band energies, 6 runs (10 atoms, 256 k-points): from 15 s (bands at 126 k-points) to 38 s (bands at 660 k-points) on 16 vCPUs (AMD EPYC), summing to 2.7 min.", "BoltzTraP2, band interpolation and Boltzmann transport, 4 runs (10 atoms): from 3 s (10 bands, 50 irreducible k-points) to 7 s (11 bands, 660 irreducible k-points) on 4 vCPUs (AMD EPYC), summing to 18 s.", "Together these used 46 vCPU-minutes."]}}